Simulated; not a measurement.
{"formula": "In4(P2S6)3", "space_group": "P2_1/c", "property": "the band gap as a Kohn–Sham gap plus an explicit derivative discontinuity", "method": {"name": "the GLLB-SC potential, starting from the crystal as relaxed in r²SCAN+rVV10", "program": "GPAW 26.7.0", "run_in": "GLLB-SC", "in_general": "Kuisma and colleagues' potential (2010) models exact exchange, and jumps when an electron is added. It runs self-consistently on the ground state's structure, in any antiferromagnetic order, without spin–orbit coupling. Against measured gaps (Tran and Blaha's list, 2017), at measured cells, ours err by 0.35 eV without bias for 29 common s–p semiconductors. They average 0.8 eV too high for 19 wide-gap insulators, and 0.9 too low for four copper(I) compounds. GPAW gives the levels and the discontinuity, and our own scripts find the band edges. Any check in JDFTx uses pseudopotentials from an atomic solver of our own, since it can't read GPAW's files."}, "values": {"band_gap_in_GLLB-SC_in_eV": 2.91, "excess_of_the_least_direct_gap_over_the_band_gap_in_GLLB-SC_in_eV": 0.07}, "structure": {"cell": {"a": 6.854, "b": 10.537, "c": 18.248, "beta": 107.34}, "sites": [["In", "4e", 0.0004, 0.1497, 0.3242], ["In", "4e", 0.002, 0.179, 0.0107], ["P", "4e", 0.1691, 0.0085, 0.8533], ["P", "4e", 0.1711, 0.5129, 0.6861], ["P", "4e", 0.1704, 0.0035, 0.516], ["S", "4e", 0.2463, 0.5057, 0.584], ["S", "4e", 0.2469, 0.5107, 0.9184], ["S", "4e", 0.2465, 0.1739, 0.9158], ["S", "4e", 0.2538, 0.0183, 0.7571], ["S", "4e", 0.2517, 0.6579, 0.0818], ["S", "4e", 0.2587, 0.6523, 0.4136], ["S", "4e", 0.2581, 0.6734, 0.7459], ["S", "4e", 0.2601, 0.1487, 0.2448], ["S", "4e", 0.2606, 0.1554, 0.5851]], "relaxed_in": "r²SCAN+rVV10", "starting_structure": "a measured one from the Crystallography Open Database"}, "notes_on_the_results": {"notes": ["Band gap in GLLB-SC, by GPAW, on the structure that r²SCAN+rVV10 gave: 2.91 eV, indirect, from a point near k = (0.41, 0, 0.01) to Γ. The least direct gap is 2.98 eV, at Γ. Here k is in the reciprocal axes of the conventional cell.", "The Kohn–Sham levels lie 2.08 eV apart, and the derivative discontinuity raises the empty ones by 0.82 eV.", "Band gap in r²SCAN+rVV10 itself, by our DFT code in the ground state: 1.93 eV, indirect, from the zone-boundary point k = (0.5, 0, 0) to Γ."]}, "run_times": {"this_calculation": ["GPAW, GLLB-SC ground state and band-edge search (56 atoms, 12 k-points): 5.6 h on 16 vCPUs (Intel Xeon)."]}}